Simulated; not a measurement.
{"formula": "Sr2ScGaS5", "space_group": "Cmc2_1", "property": "self-trapping of a carrier as a small polaron", "of": {"carrier": "electron"}, "method": {"name": "r²SCAN supercell at one k-point, searched from several distortions in PBEsol, with the carrier's self-interaction avoided by taking its energy from an orbital of the distorted, neutral cell and its forces from a run with a twentieth of it, and corrected for the cell's size", "program": "VASP 6.6.1, with our DFT code for the permittivities, and pydefect 0.10.1 for the correction", "known_error": "In 34 cases in oxides and halides, of which only three were free holes, it agreed with measurement on whether a carrier traps itself."}, "notes": ["A starting distortion around a single atom was calculated for Sc and Ga, and for no other element.", "Only a few of the crystal's bonds and sites were distorted, so a trap elsewhere isn't ruled out.", "The remaining notes are on the crystal's structure and ground state.", "The gap in r²SCAN is typically 20 to 30% too narrow, by our tests."], "values": {"trapping_energy_eV": 0.0}, "structure": {"cell": {"a": 3.861, "b": 17.436, "c": 12.265}, "sites": [["Sr", "4a", 0, 0.1177, 0], ["Sr", "4a", 0, 0.1299, 0.3634], ["Sc", "4a", 0, 0.2101, 0.6566], ["Ga", "4a", 0, 0.4404, 0.2476], ["S", "4a", 0, 0.0502, 0.6421], ["S", "4a", 0, 0.2919, 0.0191], ["S", "4a", 0, 0.3131, 0.3046], ["S", "4a", 0, 0.3509, 0.678], ["S", "4a", 0, 0.4989, 0.9062]], "relaxed_in": "r²SCAN", "starting_structure": "a calculated one from the Alexandria database"}, "ground_state": {"method": "r²SCAN", "program": "our DFT code", "energy_above_hull_meV_per_atom": 13, "magnetic_order": "none"}, "notes_on_the_results": {"notes": ["The supercell has 54 atoms, and its images lie 10.5 Å apart. In that cell, at one mean-value k-point, away from Γ, VASP relaxed three starting distortions with PBEsol, and then with r²SCAN the lowest that stayed localised and the likeliest that didn't. In r²SCAN, at that k-point, the undistorted cell's lowest empty orbital is 83% on Sc, 8% on Sr and 6% on S, counting only what lies within spheres about the atoms, which would miss much of it if it is s-like.", "No self-trapped electron was found. Held on a single Ga (one with 4 S neighbours), it costs 0.17 eV more than a free electron at the conduction-band bottom, and is on the verge of spreading out. So the trapping energy is given as 0. A large polaron, wider than the cell, isn't ruled out."]}, "run_times": {"this_property": ["Our DFT code, r²SCAN single point (18 atoms, 24 k-points): 8 s on 4 vCPUs (AMD EPYC).", "Our DFT code, r²SCAN DFPT Γ-point phonons, permittivity and Born charges with their ground state (18 atoms, 40 k-points, further k-points of its own for the field's response): 88 s on 16 vCPUs (AMD EPYC).", "pydefect, finite-size charge corrections, 5 runs: 3 s each on 4 vCPUs, summing to 15 s."]}}